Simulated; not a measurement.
{"formula": "Na2MgInF7", "space_group": "Pnma", "property": "electric field gradients and quadrupole couplings", "method": {"name": "r²SCAN", "program": "dft", "known_error": "In our tests on 74 crystals, 83 quadrupole couplings of various elements lay typically 10% from the measured ones, and within 25% four times in five, though small ones can be far off."}, "notes": ["The gradients are for atoms at rest. Vzz is the tensor's principal value of largest size. A coupling is the size of eQVzz/h, for the isotope's tabulated quadrupole moment Q (Stone, IAEA, INDC(NDS)-0833, 2021). A site's number counts its element's sites in the structure's order.", "Spin–orbit coupling is left out, which can move the gradients at and beside In. In our tests it moved some heavy elements' by next to nothing, and Bi's in Bi₂Se₃ by over half.", "The remaining notes are on the crystal's structure and ground state.", "The gap of a halide in r²SCAN is typically 25 to 35% too narrow, by our tests."], "caution": "The crystal's structure or ground state is in some doubt; see the notes after the results.", "structure": {"cell": {"a": 10.229, "b": 7.282, "c": 7.459}, "sites": [["Na", "4a", 0, 0, 0], ["Na", "4c", 0.232, 0.25, 0.2584], ["Mg", "4b", 0, 0, 0.5], ["In", "4c", 0.2263, 0.25, 0.7321], ["F", "4c", 0.0661, 0.25, 0.4872], ["F", "4c", 0.1367, 0.25, 0.9836], ["F", "4c", 0.3451, 0.25, 0.5101], ["F", "8d", 0.1248, -0.007, 0.704], ["F", "8d", 0.1353, 0.5538, 0.3207]], "relaxed_in": "r²SCAN", "starting_structure": "a measured one from the Crystallography Open Database"}, "values": {"sites": {"Na1": {"Vzz_1e21_V_per_m2": 1.11, "asymmetry": 0.69, "isotope": "23Na", "quadrupole_coupling_size_MHz": 2.79, "highest_NQR_line_MHz": 1.5}, "Na2": {"Vzz_1e21_V_per_m2": -0.8, "asymmetry": 0.78, "isotope": "23Na", "quadrupole_coupling_size_MHz": 2.01, "highest_NQR_line_MHz": 1.1}, "Mg": {"Vzz_1e21_V_per_m2": 1.04, "asymmetry": 0.58, "isotope": "25Mg", "quadrupole_coupling_size_MHz": 5.01, "highest_NQR_line_MHz": 1.42}, "In": {"Vzz_1e21_V_per_m2": 7.48, "asymmetry": 0.7, "Vzz_axis": "at 85° to its shortest bond (to F)", "isotope": "115In", "quadrupole_coupling_size_MHz": 140, "highest_NQR_line_MHz": 22.3}, "F1": {"Vzz_1e21_V_per_m2": -2.94, "asymmetry": 0.47}, "F2": {"Vzz_1e21_V_per_m2": 7.55, "asymmetry": 0.03}, "F3": {"Vzz_1e21_V_per_m2": 8.11, "asymmetry": 0.13}, "F4": {"Vzz_1e21_V_per_m2": 6.54, "asymmetry": 0.2}, "F5": {"Vzz_1e21_V_per_m2": 6.81, "asymmetry": 0.43}}}, "ground_state": {"method": "r²SCAN", "program": "dft", "energy_above_hull_meV_per_atom": 0, "magnetic_order": "none"}, "notes_on_the_results": {"notes": ["By Löwdin's projections, In's p orbital along the axis of Vzz holds 0.33 electrons, and the two across it 0.34 each on average. These counts move charge from anions to cations, so they compare only between sites with like neighbours, and to about 0.03 electron. In our tests an imbalance of under 0.2 electron followed the gradient poorly.", "The remaining notes are on the crystal's structure and ground state.", "The crystal's relaxation moved far from the starting structure."]}, "run_times": {"this_property": ["r²SCAN single point with electric field gradients (44 atoms, 72 k-points): 14 s on 16 vCPUs (AMD EPYC).", "r²SCAN single point (44 atoms, 72 k-points): 22 s on 16 vCPUs (AMD EPYC).", "Together these used 9.6 vCPU-minutes."]}}